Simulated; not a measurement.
{"formula": "Sr3CoInO6", "space_group": "R-3c", "property": "lattice thermal conductivity", "of": {"temperature_K": 600}, "method": {"name": "the phonons' Boltzmann equation with three-phonon, four-phonon and isotope scattering, and wave-like tunnelling between branches, on forces from r²SCAN+U", "program": "The DFT code, phono3py 4.13 and FourPhonon 1.3, with our own scripts for the force constants", "known_error": "In our test of r²SCAN near 300 K on 44 crystals that are bonded in three dimensions, it lay typically 13% above single crystals' measured values and 50% above polycrystals', and one in ten was off by a factor of 2."}, "notes": ["The crystal is taken as perfectly ordered, and any mixing of its elements on one kind of site, as in a solid solution, would usually lower the conductivity, and greatly if their masses differ widely.", "The conductivity is a mean over directions, for the perfect lattice as it is at 0 K, whether or not that survives to this temperature.", "The force constants were fitted to the forces in 64 randomly displaced supercells, with Born charges found by perturbation theory with r²SCAN+U.", "The strongest bonds set the cubic forces' share, which says little of a loosely held atom.", "The carriers' medians are weighted by the heat that each mode carries, and that of the free path needn't be the product of the other two. These medians follow whichever modes still carry the heat, so more scattering can raise them.", "Branches are counted from the lowest at each wavevector.", "The phonons' mesh has 375 wavevectors, and a listed mode's share of the heat is that of all its equivalent wavevectors together. The modes nearest Γ also stand for the longer waves that the mesh misses, so their shares, and those of the lowest frequencies, depend on the mesh.", "Tunnelling between branches is in the conductivity, and is left out of the shares of the heat and of the medians.", "Wavevectors q are in the reciprocal axes of the conventional cell.", "The remaining notes are on the crystal's structure and ground state.", "In a compound of low-spin Fe, Co or Ni without moments, the gap in r²SCAN+U can be too wide as well as too narrow."], "structure": {"cell": {"a": 9.592, "c": 11.058}, "sites": [["Sr", "18e", 0.3684, 0, 0.25], ["Co", "6b", 0, 0, 0], ["In", "6a", 0, 0, 0.25], ["O", "36f", 0.0208, 0.171, 0.3911]], "relaxed_in": "r²SCAN+U (U = 2.3 eV on Co)", "starting_structure": "a guess, made by putting other elements into another crystal's structure, and relaxing or resizing it with learned potentials"}, "values": {"conductivity_W_per_m_K": 3.5, "conductivity_by_axis_W_per_m_K": {"a": 2.9, "b": 2.9, "c": 4.7}, "isotopically_pure_conductivity_W_per_m_K": 3.5, "conductivity_in_100_nm_grains_W_per_m_K": 2.8, "conductivity_by_axis_within_one_100_nm_grain_W_per_m_K": {"a": 2.3, "b": 2.3, "c": 3.7}, "frequency_below_which_heat_is_carried_in_100_nm_grains_cm-1": {"50%": 81, "90%": 216}, "percent_of_heat_by_the_lowest_three_branches_in_100_nm_grains": 63, "lattice_thermal_diffusivity_mm2_per_s": 1.2, "isochoric_heat_capacity_MJ_per_m3_K": 2.94, "heat_carriers": {"median_free_path_nm": 18, "median_speed_km_per_s": 3.2, "median_lifetime_ps": 5.0, "percent_of_heat_capacity_that_carries_half_the_heat": 0.66}, "frequency_below_which_heat_is_carried_cm-1": {"50%": 63, "90%": 178}, "percent_of_heat_by_frequency_cm-1": {"0 to 50": 36, "50 to 100": 36, "100 to 150": 12, "150 to 200": 7, "200 to 250": 3, "250 to 300": 2, "over 300": 4}, "percent_of_heat_by_branch": {"1": 20, "2": 27, "3": 25, "4": 3, "5": 2, "6": 1, "7 to 66": 23}, "modes_that_carry_the_most_heat": [{"branch": 3, "at": "q = (1/5, 0, 0)", "equivalent_wavevectors": 6, "frequency_cm-1": 47, "speed_km_per_s": 5.8, "lifetime_ps": 14, "percent_of_heat": 6.7}, {"branch": 2, "at": "q = (1/5, 0, 0)", "equivalent_wavevectors": 6, "frequency_cm-1": 27, "speed_km_per_s": 3.4, "lifetime_ps": 28, "percent_of_heat": 4.6}, {"branch": 3, "at": "q = (0, 0, 1/5)", "equivalent_wavevectors": 2, "frequency_cm-1": 42, "speed_km_per_s": 6.8, "lifetime_ps": 25, "percent_of_heat": 4.4}, {"branch": 2, "at": "q = (1/5, 0, 1/5)", "equivalent_wavevectors": 6, "frequency_cm-1": 38, "speed_km_per_s": 3.8, "lifetime_ps": 21, "percent_of_heat": 3.5}, {"branch": 2, "at": "q = (0, 1/5, 1/5)", "equivalent_wavevectors": 6, "frequency_cm-1": 39, "speed_km_per_s": 3.7, "lifetime_ps": 20, "percent_of_heat": 3.3}, {"branch": 3, "at": "q = (1/5, 0, 1/5)", "equivalent_wavevectors": 6, "frequency_cm-1": 61, "speed_km_per_s": 5.8, "lifetime_ps": 7.1, "percent_of_heat": 2.9}, {"branch": 1, "at": "q = (1/5, 0, 0)", "equivalent_wavevectors": 6, "frequency_cm-1": 26, "speed_km_per_s": 3.2, "lifetime_ps": 17, "percent_of_heat": 2.7}, {"branch": 3, "at": "q = (0, 1/5, 1/5)", "equivalent_wavevectors": 6, "frequency_cm-1": 59, "speed_km_per_s": 5.8, "lifetime_ps": 7.0, "percent_of_heat": 2.7}], "heat_capacity_weighted_anharmonic_linewidth_percent_of_frequency": 3.7, "cubic_forces_at_classical_thermal_displacements_percent_of_harmonic": 20, "four_phonon_percent_of_heat_carrying_phonons_scattering": 7, "tunnelling_percent_of_conductivity": 15}, "ground_state": {"method": "r²SCAN+U", "program": "dft", "energy_above_hull_meV_per_atom": 0, "magnetic_order": "none"}, "notes_on_the_results": {"notes": ["The conductivity would be 6% higher without four-phonon scattering, and unchanged in the relaxation-time approximation.", "Our own correction for the longest sound waves, which phono3py's mesh samples poorly, gives 13% of the conductivity.", "The grains' walls are taken to scatter every phonon. The conductivity in grains includes 0.54 W/(m K) of tunnelling, which was calculated again with the walls' scattering added to the modes' widths. The values by axis within one grain include tunnelling.", "Tunnelling isn't calculated again for the mean values without four-phonon scattering and with one isotope of each element, but is held at 0.54 W/(m K).", "By the fitted force constants, the lowest optical mode at Γ is 109 cm⁻¹, moving the atoms mostly perpendicular to c, with 62% of its kinetic energy on In and 30% on Sr; and the lowest mode of the waves that double the cell, at q = (1/2, 0, 1/2), is 76 cm⁻¹, moving the atoms mostly perpendicular to c, with 51% of its kinetic energy on Sr, 29% on In and 14% on O. A mode can be low because its atoms are heavy, so these shares needn't show which atom is held most loosely.", "A separate calculation of its harmonic spectrum, by frozen waves, found no imaginary mode at its own wavevectors."]}, "run_times": {"this_property": ["Drawing of randomly displaced supercells: 3 s on 4 vCPUs (AMD EPYC).", "r²SCAN+U single point, 56 runs: from 9 s (110 atoms, 2 k-points) to 37 s (110 atoms, 2×2×2 k-mesh) on 16 vCPUs (AMD EPYC), summing to 17 min.", "r²SCAN+U single point, 12 runs (66 atoms, 4 k-points): 24 to 31 s each on 4 vCPUs (AMD EPYC), summing to 5.5 min.", "r²SCAN+U DFPT permittivity and Born charges with their ground state (22 atoms, 32 k-points, further k-points of its own for the field's response): 23 s on 16 vCPUs (AMD EPYC).", "phono3py and FourPhonon, phonon Boltzmann transport with three-phonon scattering and randomly sampled four-phonon processes, after a fit of force constants to given forces (22 atoms, 375 three-phonon q-points): 6.3 min on 16 vCPUs (AMD EPYC).", "Together these used 6.8 vCPU-hours."]}}